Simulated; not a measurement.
{"formula": "Cs2PtVS4", "space_group": "Fddd", "property": "band gap", "method": {"name": "HSE06, without phonons or spin–orbit coupling", "program": "dft", "known_error": "We have no test on such magnets, and in our tests on 44 magnetic insulators of 3d metals HSE06 missed the measured gap by 0.7 eV on average."}, "notes": ["HSE06's band edges were sought on its k-mesh, at points where the ground state's bands lie at or near their edges, and where its own levels pointed to a narrower gap. So a place that symmetry doesn't fix is usually taken from those bands, and is only rough.", "Spin–orbit coupling, which is left out, may change this gap.", "Coordinates of k are in the reciprocal axes of the conventional cell.", "The remaining notes are on the crystal's structure and ground state.", "r²SCAN+rVV10 can choose the wrong magnetic order, or give one to a crystal that really has none."], "caution": "Some of these results are doubtful; see the notes after them.", "structure": {"origin_choice": 2, "cell": {"a": 5.573, "b": 14.037, "c": 23.251}, "sites": [["Cs", "16g", 0.125, 0.125, 0.3007], ["Pt", "8a", 0.125, 0.125, 0.125], ["V", "8b", 0.125, 0.125, 0.625], ["S", "32h", 0.1003, 0.2796, 0.8235]], "relaxed_in": "r²SCAN+rVV10", "starting_structure": "a calculated one from the Alexandria database"}, "values": {"band_gap_eV": 0.81, "gap_type": "indirect", "valence_top_at": "near k = (0.57, 0, 0)", "conduction_bottom_at": "Γ", "least_direct_gap_eV": 1.0, "least_direct_gap_at": "Γ", "band_gap_with_spin_orbit_eV": null, "sizes_of_the_largest_moments_within_atomic_spheres_μB": {"Pt": 0.36}}, "ground_state": {"method": "r²SCAN+rVV10", "program": "dft", "energy_above_hull_meV_per_atom": 101, "band_gap_eV": 0.07, "band_gap_with_spin_orbit_eV": 0.06, "magnetic_order": "antiferromagnetic"}, "notes_on_the_results": {"notes": ["HSE06 can hold up moments and open a false gap in a compound of a 4d or 5d metal that is really a metal, as many ruthenates and molybdates are.", "HSE06 with spin–orbit coupling isn't set up here for magnets. The change that the coupling makes in r²SCAN+rVV10 would leave a gap of 0.80 eV, but what it does to this partly filled shell there needn't hold in HSE06."]}, "run_times": {"this_property": ["HSE06 single point with band energies, 2 runs (16 atoms, 24 k-points, spin-polarised): 2.5 min (bands at 3 k-points) and 3.1 min (bands at 4 k-points) on 16 vCPUs (Intel Xeon).", "HSE06 single point with band energies (16 atoms, 24 k-points, bands at 3 k-points, spin-polarised): 1.9 min on 32 vCPUs (Intel Xeon).", "PBEsol+U single point, 2 runs (16 atoms, 9 k-points, spin-polarised): 12 to 14 s each on 4 vCPUs (Intel Xeon).", "PBEsol+U search for the lowest filling of the orbitals (16 atoms, 9 k-points, spin-polarised, light settings): 42 s on 4 vCPUs (Intel Xeon).", "Together these used 2.6 vCPU-hours."]}}